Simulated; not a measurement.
{"subject": "Diffusion of one Ir adatom on Ru(0001)", "series": ["Adatoms on Ru(0001), in which the adatom changes", "Ir adatoms on metals' close-packed faces, in which the substrate's metal changes"], "substrate": "The cell has Ru₆₄ and one adatom, in 10.79 × 10.79 Å at 60°, and is 21.9 Å high. It was cut from the hcp crystal (a = 2.697 Å in r²SCAN+rVV10, and r²SCAN+rVV10's c/a of 1.577), with close-packed rows along x, and its lowest 32 atoms are held. The clean slab was relaxed in each semilocal method, also from one random shake, which found nothing lower by over 0.02 eV. No other reconstruction was tried, whatever the real face does.", "method": {"r²SCAN+rVV10": "Plane-wave PAW in the DFT code, with a cutoff of 570 eV (the middle of a smooth one), 3 × 3 k-points centred on Γ, Gaussian smearing of 0.15 eV extrapolated to zero, and a dipole correction. Spin is collinear, with a free moment. Each site and saddle is converged to 0.03 eV/Å on DFT's own forces, and each saddle's DFT curvature along its path is negative or nearly zero, unless a doubt says otherwise. Forces had an SCF tolerance of 1e-6 eV an atom, which is looser than the default. Each energy had the default, and the program's search for lower electronic states.", "PBEsol": "Converged in the same way at its own lattice constant (-0.2%), with a cutoff of 420 eV. Its points began at r²SCAN+rVV10's, and it had no search of its own for other sites or paths.", "RPBE": "Converged in the same way at its own lattice constant (+1.4%), with a cutoff of 420 eV. Its points began at r²SCAN+rVV10's, and it had no search of its own for other sites or paths.", "search": "The learned potential PET-MAD-S v1.6.0, corrected to this case's 13 r²SCAN+rVV10 points, proposed the structures. From 6 unlike places it found 2 sites and traced 2 paths between sites, and 1 exchange with one surface atom, of which DFT followed the lowest if it came within about 0.6 eV of the hops. Every energy here is DFT's, but which sites a saddle joins, and the stability of each point in other directions, rest on that corrected potential. An exchange that DFT didn't follow can still end far below the adatom's lowest site.", "left_out": "The energies have no zero-point or thermal part, and no spin–orbit coupling. The cell is neutral, and the surface has no defects but those named."}, "known_errors": ["Against 87 measured barriers on flat faces, mostly of metals, r²SCAN+rVV10's median error is 26% (0.08 eV), more often too high than too low, which misses our mark of 20%. Between cases that share an adatom or a substrate and differ by over 0.1 eV, it has the right order in 169 of 186 pairs, with a mean error of 47% of the mean difference. The measurements have errors too, and those of different laboratories sometimes differ severalfold. On the 67 that all three have, the median errors are 25% in r²SCAN+rVV10, 26% in PBEsol and 19% in RPBE.", "Against 26 measured adsorption energies of metal atoms, nearly all on metals, r²SCAN+rVV10's median error is 26% (0.53 eV; always guessing the measured median gives 15%), and it binds too strongly in 21. That misses our mark of 10%.", "A harder search from other starts, begun on another potential, was made for 24 random cases of this sort. It changed none of 31 barriers by over 0.03 eV, and 2 more had a value in only one of the searches. Rearranged structures are only met by chance, and it met one over 0.1 eV below the usual search's lowest in 1 of those cases. In one its lowest site was 1.6 eV (20%) higher.", "In 15 random cases on flat metals, two more layers with a finer k-mesh and more vacuum changed barriers by a mean of 0.01 eV (2% of their mean size) and at most 0.03 eV, and adsorption energies by a mean of 0.04 eV (1% or less of their mean size) and at most 0.14 eV. In 1 case the larger cell gave no barrier. In one more the two cells' lowest sites were unlike structures, 2.8 eV apart.", "In 11 random cases on flat metals, a wider cell changed barriers by a mean of 0.01 eV (3% of their mean size) and at most 0.07 eV, and adsorption energies by a mean of 0.04 eV (1% of their mean size) and at most 0.11 eV. In one more the two cells' lowest sites were unlike structures, 1.1 eV apart."], "meanings": "An adsorption energy is from the clean slab and the free atom, and is negative where the atom binds. A barrier for hopping is the highest saddle on the lowest route that was found from the adatom's lowest site to a copy of it, less that site's energy. A structure counts as rearranged, and not as a site, if an atom of the slab has left its place, or if the adatom lies over 2 Å below where it would touch the slab from above (by covalent radii).", "energies_eV": {"barrier for hopping, in the easiest direction": {"r²SCAN+rVV10": 0.54, "PBEsol": 0.554, "RPBE": 0.51}, "adsorption energy": {"r²SCAN+rVV10": -6.135, "PBEsol": -6.874, "RPBE": -5.426}}, "agreement_between_methods": ["The barrier for hopping spans 0.044 eV among these 3 methods, or 8% of their mean size.", "The adsorption energy spans 1.448 eV among these 3 methods, or 24% of their mean size.", "They agree on the sign of each energy that more than one of them gives."], "rates_per_second": {"about": "At 25, 100, 250 and 400 °C, for crossing one copy of that saddle from the site that its barrier counts from, by transition-state theory with no tunnelling or recrossing. Every method takes r²SCAN+rVV10's prefactors, which treat the adatom alone, on a held slab, as a quantum harmonic oscillator. The prefactors haven't been checked against measurements, and an error of 0.1 eV in a barrier changes a rate 49-fold at 25 °C and 5.6-fold at 400 °C.", "hopping, in the easiest direction": {"prefactor": "2.7e12, 2.7e12, 2.7e12, 2.7e12 (from vibrations of 2.8, 2.8 and 4.8 THz at the site, and 2.9 and 4.7 THz across the saddle)", "r²SCAN+rVV10": "2.0e3, 1.4e5, 1.7e7, 2.5e8", "PBEsol": "1.2e3, 9.0e4, 1.2e7, 1.9e8", "RPBE": "6.5e3, 3.5e5, 3.3e7, 4.1e8", "fastest_over_slowest": "5.5, 3.9, 2.7, 2.1"}}, "routes_in_r²SCAN+rVV10": {"barrier for hopping, in the easiest direction": "Routes of this height span the whole plane. On the corrected potential one of them has 2 moves, of 1.6 and 1.6 Å, and advances by (2.7, 0.0) Å."}, "sites_and_saddles_in_r²SCAN+rVV10": {"lowest site": {"place": "an hcp hollow (above an atom of the second layer)", "nearest_neighbours_A": "3 Ru at 2.41", "height_over_the_clean_slab's_outermost_atom_A": 1.76, "most_displaced_atom_of_the_slab": "Ru, by 0.17 Å", "adatom's_Bader_charge_e": -0.35, "adatom's_Hirshfeld_moment_muB": 0.0, "change_in_the_work_function_eV": -0.3, "atoms_around_the_adatom_A": "Ir 0.00 0.00 0.00; Ru 1.49 -0.86 -1.69; Ru -1.49 -0.86 -1.69; Ru 0.00 1.72 -1.69; Ru 2.71 1.57 -1.75; Ru 0.00 -3.13 -1.75; Ru -2.72 1.57 -1.75; Ru 0.00 0.00 -3.82"}, "saddle of the hop": {"energy_over_the_lowest_site_eV": 0.54, "place": "0.3 Å from a bridge", "nearest_neighbours_A": "2 Ru at 2.37, 1 Ru at 2.74", "height_over_the_clean_slab's_outermost_atom_A": 1.88, "most_displaced_atom_of_the_slab": "Ru, by 0.16 Å", "adatom's_Bader_charge_e": -0.33, "adatom's_Hirshfeld_moment_muB": 0.96, "cell's_moment_muB": 2.19, "change_in_the_work_function_eV": -0.3, "adatom's_rough_share_of_the_motion_along_the_path": 0.91, "atoms_around_the_adatom_A": "Ir 0.00 0.00 0.00; Ru -0.54 -1.41 -1.83; Ru 0.95 1.18 -1.83; Ru -1.79 1.04 -1.80; Ru 2.25 -1.30 -1.85; Ru -3.16 -1.31 -1.88; Ru -0.45 3.39 -1.88; Ru 0.90 -0.52 -3.95"}, "other site 1": {"energy_over_the_lowest_site_eV": 0.394, "place": "an fcc hollow (above no atom of the second layer)", "nearest_neighbours_A": "3 Ru at 2.39", "height_over_the_clean_slab's_outermost_atom_A": 1.76, "most_displaced_atom_of_the_slab": "Ru, by 0.21 Å", "adatom's_Bader_charge_e": -0.36, "adatom's_Hirshfeld_moment_muB": 0.0, "change_in_the_work_function_eV": -0.26, "atoms_around_the_adatom_A": "Ir 0.00 0.00 0.00; Ru 0.00 -1.74 -1.65; Ru 1.50 0.87 -1.65; Ru -1.50 0.87 -1.65; Ru 2.71 -1.57 -1.75; Ru 0.00 3.13 -1.75; Ru -2.71 -1.57 -1.75; Ru 1.33 -0.77 -3.81; Ru 0.00 1.54 -3.81; Ru -1.33 -0.77 -3.81"}}, "clean_surface": {"work_function_eV": {"r²SCAN+rVV10": 5.15, "PBEsol": 5.18, "RPBE": 4.85}, "top_layer's_d_band_centre_from_the_Fermi_level_eV": {"r²SCAN+rVV10": {"Ru": -1.57}}}, "free_atom": {"moment_muB": {"r²SCAN+rVV10": 3.0, "PBEsol": 3.0, "RPBE": 3.0}}, "run_times": ["r²SCAN+rVV10 relaxation of a bulk metal in the DFT code (2 atoms): 12 s on 8 vCPUs (AMD EPYC).", "r²SCAN+rVV10 relaxation of a clean slab (64 atoms): 898 s on 16 vCPUs (AMD EPYC).", "search for sites and paths on the learned potential PET-MAD-S v1.6.0 (65 atoms): 242 s on 8 vCPUs (AMD EPYC).", "r²SCAN+rVV10 single points that steer the search in the DFT code, 2 runs (65 atoms): 444 to 474 s each on 16 vCPUs (AMD EPYC).", "search for sites and paths on the learned potential PET-MAD-S v1.6.0, corrected to the DFT points so far, 3 runs (65 atoms): 66 to 312 s each on 8 vCPUs (AMD EPYC, Intel Xeon).", "r²SCAN+rVV10 points that settle a minimum, and its search for lower states, in the DFT code, 2 runs (65 atoms): 2,078 to 2,560 s each on 16 vCPUs (AMD EPYC, Intel Xeon).", "r²SCAN+rVV10 points that settle a saddle, and its search for lower states, in the DFT code (65 atoms): 2,197 s on 16 vCPUs (AMD EPYC).", "r²SCAN+rVV10 single point of a clean slab, with the search for lower states, in the DFT code (64 atoms): 1,205 s on 16 vCPUs (AMD EPYC).", "r²SCAN+rVV10 states of a free atom in the DFT code (1 atoms): 242 s on 8 vCPUs (AMD EPYC).", "r²SCAN+rVV10 single points for the adatom's vibrations in the DFT code, 2 runs (65 atoms): 324 to 696 s each on 16 vCPUs (AMD EPYC, Intel Xeon).", "PBEsol relaxation of a bulk metal in the DFT code (2 atoms): 8 s on 8 vCPUs (AMD EPYC).", "PBEsol relaxation of a clean slab, 2 runs (64 atoms): 13 to 207 s each on 16 vCPUs (AMD EPYC).", "PBEsol single point of a clean slab, with the search for lower states, in the DFT code (64 atoms): 151 s on 16 vCPUs (AMD EPYC).", "PBEsol states of a free atom in the DFT code (1 atoms): 30 s on 8 vCPUs (AMD EPYC).", "PBEsol points that settle a minimum, and its search for lower states, in the DFT code (65 atoms): 544 s on 16 vCPUs (Intel Xeon).", "PBEsol points that settle a saddle, and its search for lower states, in the DFT code (65 atoms): 420 s on 16 vCPUs (AMD EPYC).", "RPBE relaxation of a bulk metal in the DFT code (2 atoms): 8 s on 8 vCPUs (AMD EPYC).", "RPBE relaxation of a clean slab, 2 runs (64 atoms): 14 to 187 s each on 16 vCPUs (AMD EPYC).", "RPBE single point of a clean slab, with the search for lower states, in the DFT code (64 atoms): 196 s on 16 vCPUs (AMD EPYC).", "RPBE states of a free atom in the DFT code (1 atoms): 49 s on 8 vCPUs (AMD EPYC).", "RPBE points that settle a minimum, and its search for lower states, in the DFT code (65 atoms): 270 s on 16 vCPUs (Intel Xeon).", "RPBE points that settle a saddle, and its search for lower states, in the DFT code (65 atoms): 804 s on 16 vCPUs (Intel Xeon)."]}